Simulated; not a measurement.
{"series": "A molecule breaks one of a surface atom's bonds (the etchant: HF; the proton's relay: HF; the atom's end groups: (CH₃); the atom's bonds to the solid: 3; the kind of bond: an end group's)", "what_changes": "the surface and its site", "about": "These values are gathered from the members' own records, and the series may have further members that aren't given here. A pair of members is compared in the methods that have both. The methods disagree on it if two put it in opposite orders, each by more than any stated margin, and it's otherwise too close to tell if one is within that margin. Signs are counted likewise. A percentage is null where the mean size is within the margin. Agreement between methods doesn't show that they're right.", "quantities": [{"quantity": "the barrier from the lowest earlier minimum on the surface to the saddle, in eV", "methods_and_checks": ["Plane-wave PAW DFT on slabs in VASP 6.6.1, with no zero-point terms. A learned potential proposed the structures, r²SCAN+rVV10 converged them, and any other method is a single point on those. Where 17 saddles from the same search were set against experiments, mostly for small molecules on silicon and metals, r²SCAN+rVV10's energy from the gas was off by 0.38 eV on average (70% of their mean size), and too low in 16. Against seven measured activation energies of eliminations from silanes, halodisilanes and germanes in the gas, r²SCAN+rVV10 with zero-point terms was off by 0.18 eV on average (8%), and missed our mark on the changes between like reactions (0.28 eV off, or about 100% of their mean size). On those molecules ωB97M-V (7%) and CCSD(T) (5%) met our marks. The highest step of one atom's removal didn't predict the measured activation energies of eight whole etches of Si and SiO₂, and missed our mark. Three of those, all by halogens or their atoms, had a stage for which no path to a stable product was found, and the other five were off by 0.8 eV on average (about 80%). These checks, and any counts of repeated searches, are from calculations in our DFT code, another code. The quickest 26 of 28 steps that were searched afresh in both codes had the same sort of outcome, though in one a search found only a part of the path. Their r²SCAN+rVV10 barriers and other energies differed by a mean 0.018 eV (under 2%), and by at most 0.05 eV but for two reaction energies (0.13 and 0.28 eV), whose searches probably found different products. The other 2 weren't compared. RPBE has no dispersion term, so can put a state that dispersion binds, as it does a large adsorbed molecule, far too high. The methods' agreement is therefore also counted without it. A value “on a cluster” is a hybrid's on the slab, corrected to the named method on a cluster that is cut from it, and so isn't independent of that hybrid's."], "members": [{"member": "Si(111), with one CH₃ on each top Si atom; site 1; (*Si)₃Si(CH₃); bond to CH₃", "note": "Its own record lists a doubt.", "r²SCAN+rVV10": 2.01, "CCSD(T) on a cluster": 2.55, "HSE06-D3(BJ)": 2.27, "rev-vdW-DF2": 1.94, "RPBE": 2.57, "ωB97M-V on a cluster": 2.35}, {"member": "amorphous SiO₂ with 4.1 Si–CH₃ per nm²; site 1; (*O)₃Si(CH₃); bond to CH₃", "note": "Its own record lists a doubt. Its layer is crowded, and the value includes that strain or its relief.", "r²SCAN+rVV10": 2.23, "CCSD(T) on a cluster": 2.67, "HSE06-D3(BJ)": 2.44, "rev-vdW-DF2": 2.22, "RPBE": 2.48, "ωB97M-V on a cluster": 2.48}, {"member": "amorphous SiO₂ with 4.1 Si–CH₃ per nm²; site 3; (*O)₃Si(CH₃); bond to CH₃", "note": "Its own record lists a doubt. Its layer is crowded, and the value includes that strain or its relief.", "r²SCAN+rVV10": 2.34, "CCSD(T) on a cluster": 2.74, "HSE06-D3(BJ)": 2.55, "rev-vdW-DF2": 2.33, "RPBE": 2.56, "ωB97M-V on a cluster": 2.54}, {"member": "α-cristobalite SiO₂(101) with 4.9 Si–CH₃ per nm²; site 1; (*O)₃Si(CH₃); bond to CH₃", "r²SCAN+rVV10": 2.18, "CCSD(T) on a cluster": 2.58, "HSE06-D3(BJ)": 2.37, "rev-vdW-DF2": 2.17, "RPBE": 2.41, "ωB97M-V on a cluster": 2.38}], "agreement": {"margin": 0.03, "all methods but CCSD(T) on a cluster and RPBE and ωB97M-V on a cluster": {"on_each_member's_sign": {"agree": 4, "disagree": 0}, "on_each_pair's_order": {"agree": 6, "disagree": 0}}, "all methods": {"on_each_member's_sign": {"agree": 4, "disagree": 0}, "on_each_pair's_order": {"agree": 3, "disagree": 2, "too_close_to_tell": 1}}, "HSE06-D3(BJ) against r²SCAN+rVV10": {"on_each_member's_sign": {"agree": 4, "disagree": 0}, "on_each_pair's_order": {"agree": 6, "disagree": 0}, "mean_difference": 0.218, "mean_absolute_difference_as_percent_of_the_mean_size": 9.9, "mean_absolute_difference_in_changes_between_members_as_percent_of_their_mean_size": 20.2}, "rev-vdW-DF2 against r²SCAN+rVV10": {"on_each_member's_sign": {"agree": 4, "disagree": 0}, "on_each_pair's_order": {"agree": 6, "disagree": 0}, "mean_difference": -0.025, "mean_absolute_difference_as_percent_of_the_mean_size": 1.1, "mean_absolute_difference_in_changes_between_members_as_percent_of_their_mean_size": 17.3}, "CCSD(T) on a cluster against r²SCAN+rVV10": {"on_each_member's_sign": {"agree": 4, "disagree": 0}, "on_each_pair's_order": {"agree": 5, "disagree": 0, "too_close_to_tell": 1}, "mean_difference": 0.445, "mean_absolute_difference_as_percent_of_the_mean_size": 20.3, "mean_absolute_difference_in_changes_between_members_as_percent_of_their_mean_size": 44.2}, "RPBE against r²SCAN+rVV10": {"on_each_member's_sign": {"agree": 4, "disagree": 0}, "on_each_pair's_order": {"agree": 3, "disagree": 2, "too_close_to_tell": 1}, "mean_difference": 0.315, "mean_absolute_difference_as_percent_of_the_mean_size": 14.4, "mean_absolute_difference_in_changes_between_members_as_percent_of_their_mean_size": 100.0}, "ωB97M-V on a cluster against r²SCAN+rVV10": {"on_each_member's_sign": {"agree": 4, "disagree": 0}, "on_each_pair's_order": {"agree": 5, "disagree": 0, "too_close_to_tell": 1}, "mean_difference": 0.248, "mean_absolute_difference_as_percent_of_the_mean_size": 11.3, "mean_absolute_difference_in_changes_between_members_as_percent_of_their_mean_size": 45.2}}}, {"quantity": "the largest rise on the whole way from the reactants to the products, any desorption included, in eV", "methods_and_checks": ["Plane-wave PAW DFT on slabs in VASP 6.6.1, with no zero-point terms. A learned potential proposed the structures, r²SCAN+rVV10 converged them, and any other method is a single point on those. Where 17 saddles from the same search were set against experiments, mostly for small molecules on silicon and metals, r²SCAN+rVV10's energy from the gas was off by 0.38 eV on average (70% of their mean size), and too low in 16. Against seven measured activation energies of eliminations from silanes, halodisilanes and germanes in the gas, r²SCAN+rVV10 with zero-point terms was off by 0.18 eV on average (8%), and missed our mark on the changes between like reactions (0.28 eV off, or about 100% of their mean size). On those molecules ωB97M-V (7%) and CCSD(T) (5%) met our marks. The highest step of one atom's removal didn't predict the measured activation energies of eight whole etches of Si and SiO₂, and missed our mark. Three of those, all by halogens or their atoms, had a stage for which no path to a stable product was found, and the other five were off by 0.8 eV on average (about 80%). These checks, and any counts of repeated searches, are from calculations in our DFT code, another code. The quickest 26 of 28 steps that were searched afresh in both codes had the same sort of outcome, though in one a search found only a part of the path. Their r²SCAN+rVV10 barriers and other energies differed by a mean 0.018 eV (under 2%), and by at most 0.05 eV but for two reaction energies (0.13 and 0.28 eV), whose searches probably found different products. The other 2 weren't compared. RPBE has no dispersion term, so can put a state that dispersion binds, as it does a large adsorbed molecule, far too high. The methods' agreement is therefore also counted without it. A value “on a cluster” is a hybrid's on the slab, corrected to the named method on a cluster that is cut from it, and so isn't independent of that hybrid's."], "members": [{"member": "Si(111), with one CH₃ on each top Si atom; site 1; (*Si)₃Si(CH₃); bond to CH₃", "note": "Its own record lists a doubt.", "r²SCAN+rVV10": 2.01, "CCSD(T) on a cluster": 2.55, "HSE06-D3(BJ)": 2.27, "rev-vdW-DF2": 1.94, "RPBE": 2.57, "ωB97M-V on a cluster": 2.35}, {"member": "amorphous SiO₂ with 4.1 Si–CH₃ per nm²; site 1; (*O)₃Si(CH₃); bond to CH₃", "note": "Its own record lists a doubt. Its layer is crowded, and the value includes that strain or its relief.", "r²SCAN+rVV10": 2.23, "CCSD(T) on a cluster": 2.67, "HSE06-D3(BJ)": 2.44, "rev-vdW-DF2": 2.22, "RPBE": 2.48, "ωB97M-V on a cluster": 2.48}, {"member": "amorphous SiO₂ with 4.1 Si–CH₃ per nm²; site 3; (*O)₃Si(CH₃); bond to CH₃", "note": "Its own record lists a doubt. Its layer is crowded, and the value includes that strain or its relief.", "r²SCAN+rVV10": 2.34, "CCSD(T) on a cluster": 2.74, "HSE06-D3(BJ)": 2.55, "rev-vdW-DF2": 2.33, "RPBE": 2.56, "ωB97M-V on a cluster": 2.54}, {"member": "α-cristobalite SiO₂(101) with 4.9 Si–CH₃ per nm²; site 1; (*O)₃Si(CH₃); bond to CH₃", "r²SCAN+rVV10": 2.18, "CCSD(T) on a cluster": 2.58, "HSE06-D3(BJ)": 2.37, "rev-vdW-DF2": 2.17, "RPBE": 2.41, "ωB97M-V on a cluster": 2.38}], "agreement": {"margin": 0.03, "all methods but CCSD(T) on a cluster and RPBE and ωB97M-V on a cluster": {"on_each_member's_sign": {"agree": 4, "disagree": 0}, "on_each_pair's_order": {"agree": 6, "disagree": 0}}, "all methods": {"on_each_member's_sign": {"agree": 4, "disagree": 0}, "on_each_pair's_order": {"agree": 3, "disagree": 2, "too_close_to_tell": 1}}, "HSE06-D3(BJ) against r²SCAN+rVV10": {"on_each_member's_sign": {"agree": 4, "disagree": 0}, "on_each_pair's_order": {"agree": 6, "disagree": 0}, "mean_difference": 0.218, "mean_absolute_difference_as_percent_of_the_mean_size": 9.9, "mean_absolute_difference_in_changes_between_members_as_percent_of_their_mean_size": 20.2}, "rev-vdW-DF2 against r²SCAN+rVV10": {"on_each_member's_sign": {"agree": 4, "disagree": 0}, "on_each_pair's_order": {"agree": 6, "disagree": 0}, "mean_difference": -0.025, "mean_absolute_difference_as_percent_of_the_mean_size": 1.1, "mean_absolute_difference_in_changes_between_members_as_percent_of_their_mean_size": 17.3}, "CCSD(T) on a cluster against r²SCAN+rVV10": {"on_each_member's_sign": {"agree": 4, "disagree": 0}, "on_each_pair's_order": {"agree": 5, "disagree": 0, "too_close_to_tell": 1}, "mean_difference": 0.445, "mean_absolute_difference_as_percent_of_the_mean_size": 20.3, "mean_absolute_difference_in_changes_between_members_as_percent_of_their_mean_size": 44.2}, "RPBE against r²SCAN+rVV10": {"on_each_member's_sign": {"agree": 4, "disagree": 0}, "on_each_pair's_order": {"agree": 3, "disagree": 2, "too_close_to_tell": 1}, "mean_difference": 0.315, "mean_absolute_difference_as_percent_of_the_mean_size": 14.4, "mean_absolute_difference_in_changes_between_members_as_percent_of_their_mean_size": 100.0}, "ωB97M-V on a cluster against r²SCAN+rVV10": {"on_each_member's_sign": {"agree": 4, "disagree": 0}, "on_each_pair's_order": {"agree": 5, "disagree": 0, "too_close_to_tell": 1}, "mean_difference": 0.248, "mean_absolute_difference_as_percent_of_the_mean_size": 11.3, "mean_absolute_difference_in_changes_between_members_as_percent_of_their_mean_size": 45.2}}}, {"quantity": "the saddle's energy from the gas, in eV", "methods_and_checks": ["Plane-wave PAW DFT on slabs in VASP 6.6.1, with no zero-point terms. A learned potential proposed the structures, r²SCAN+rVV10 converged them, and any other method is a single point on those. Where 17 saddles from the same search were set against experiments, mostly for small molecules on silicon and metals, r²SCAN+rVV10's energy from the gas was off by 0.38 eV on average (70% of their mean size), and too low in 16. Against seven measured activation energies of eliminations from silanes, halodisilanes and germanes in the gas, r²SCAN+rVV10 with zero-point terms was off by 0.18 eV on average (8%), and missed our mark on the changes between like reactions (0.28 eV off, or about 100% of their mean size). On those molecules ωB97M-V (7%) and CCSD(T) (5%) met our marks. The highest step of one atom's removal didn't predict the measured activation energies of eight whole etches of Si and SiO₂, and missed our mark. Three of those, all by halogens or their atoms, had a stage for which no path to a stable product was found, and the other five were off by 0.8 eV on average (about 80%). These checks, and any counts of repeated searches, are from calculations in our DFT code, another code. The quickest 26 of 28 steps that were searched afresh in both codes had the same sort of outcome, though in one a search found only a part of the path. Their r²SCAN+rVV10 barriers and other energies differed by a mean 0.018 eV (under 2%), and by at most 0.05 eV but for two reaction energies (0.13 and 0.28 eV), whose searches probably found different products. The other 2 weren't compared. RPBE has no dispersion term, so can put a state that dispersion binds, as it does a large adsorbed molecule, far too high. The methods' agreement is therefore also counted without it. A value “on a cluster” is a hybrid's on the slab, corrected to the named method on a cluster that is cut from it, and so isn't independent of that hybrid's."], "members": [{"member": "Si(111), with one CH₃ on each top Si atom; site 1; (*Si)₃Si(CH₃); bond to CH₃", "note": "Its own record lists a doubt.", "r²SCAN+rVV10": 1.47, "CCSD(T) on a cluster": 2.14, "HSE06-D3(BJ)": 1.8, "rev-vdW-DF2": 1.47, "RPBE": 2.39, "ωB97M-V on a cluster": 1.91}, {"member": "amorphous SiO₂ with 4.1 Si–CH₃ per nm²; site 1; (*O)₃Si(CH₃); bond to CH₃", "note": "Its own record lists a doubt. Its layer is crowded, and the value includes that strain or its relief.", "r²SCAN+rVV10": 1.29, "CCSD(T) on a cluster": 1.9, "HSE06-D3(BJ)": 1.59, "rev-vdW-DF2": 1.34, "RPBE": 2.03, "ωB97M-V on a cluster": 1.65}, {"member": "amorphous SiO₂ with 4.1 Si–CH₃ per nm²; site 3; (*O)₃Si(CH₃); bond to CH₃", "note": "Its own record lists a doubt. Its layer is crowded, and the value includes that strain or its relief.", "r²SCAN+rVV10": 1.35, "CCSD(T) on a cluster": 1.94, "HSE06-D3(BJ)": 1.66, "rev-vdW-DF2": 1.42, "RPBE": 2.14, "ωB97M-V on a cluster": 1.69}, {"member": "α-cristobalite SiO₂(101) with 4.9 Si–CH₃ per nm²; site 1; (*O)₃Si(CH₃); bond to CH₃", "r²SCAN+rVV10": 1.21, "CCSD(T) on a cluster": 1.82, "HSE06-D3(BJ)": 1.51, "rev-vdW-DF2": 1.27, "RPBE": 2.0, "ωB97M-V on a cluster": 1.56}], "agreement": {"margin": 0.03, "all methods but CCSD(T) on a cluster and RPBE and ωB97M-V on a cluster": {"on_each_member's_sign": {"agree": 4, "disagree": 0}, "on_each_pair's_order": {"agree": 6, "disagree": 0}}, "all methods": {"on_each_member's_sign": {"agree": 4, "disagree": 0}, "on_each_pair's_order": {"agree": 5, "disagree": 0, "too_close_to_tell": 1}}, "HSE06-D3(BJ) against r²SCAN+rVV10": {"on_each_member's_sign": {"agree": 4, "disagree": 0}, "on_each_pair's_order": {"agree": 6, "disagree": 0}, "mean_difference": 0.31, "mean_absolute_difference_as_percent_of_the_mean_size": 23.3, "mean_absolute_difference_in_changes_between_members_as_percent_of_their_mean_size": 11.9}, "rev-vdW-DF2 against r²SCAN+rVV10": {"on_each_member's_sign": {"agree": 4, "disagree": 0}, "on_each_pair's_order": {"agree": 6, "disagree": 0}, "mean_difference": 0.045, "mean_absolute_difference_as_percent_of_the_mean_size": 3.4, "mean_absolute_difference_in_changes_between_members_as_percent_of_their_mean_size": 26.2}, "CCSD(T) on a cluster against r²SCAN+rVV10": {"on_each_member's_sign": {"agree": 4, "disagree": 0}, "on_each_pair's_order": {"agree": 6, "disagree": 0}, "mean_difference": 0.62, "mean_absolute_difference_as_percent_of_the_mean_size": 46.6, "mean_absolute_difference_in_changes_between_members_as_percent_of_their_mean_size": 28.6}, "RPBE against r²SCAN+rVV10": {"on_each_member's_sign": {"agree": 4, "disagree": 0}, "on_each_pair's_order": {"agree": 5, "disagree": 0, "too_close_to_tell": 1}, "mean_difference": 0.81, "mean_absolute_difference_as_percent_of_the_mean_size": 60.9, "mean_absolute_difference_in_changes_between_members_as_percent_of_their_mean_size": 64.3}, "ωB97M-V on a cluster against r²SCAN+rVV10": {"on_each_member's_sign": {"agree": 4, "disagree": 0}, "on_each_pair's_order": {"agree": 6, "disagree": 0}, "mean_difference": 0.372, "mean_absolute_difference_as_percent_of_the_mean_size": 28.0, "mean_absolute_difference_in_changes_between_members_as_percent_of_their_mean_size": 36.9}}}, {"quantity": "the adsorption energy, in eV", "methods_and_checks": ["Plane-wave PAW DFT on slabs in VASP 6.6.1, with no zero-point terms. A learned potential proposed the structures, r²SCAN+rVV10 converged them, and any other method is a single point on those. Where 17 saddles from the same search were set against experiments, mostly for small molecules on silicon and metals, r²SCAN+rVV10's energy from the gas was off by 0.38 eV on average (70% of their mean size), and too low in 16. Against seven measured activation energies of eliminations from silanes, halodisilanes and germanes in the gas, r²SCAN+rVV10 with zero-point terms was off by 0.18 eV on average (8%), and missed our mark on the changes between like reactions (0.28 eV off, or about 100% of their mean size). On those molecules ωB97M-V (7%) and CCSD(T) (5%) met our marks. The highest step of one atom's removal didn't predict the measured activation energies of eight whole etches of Si and SiO₂, and missed our mark. Three of those, all by halogens or their atoms, had a stage for which no path to a stable product was found, and the other five were off by 0.8 eV on average (about 80%). These checks, and any counts of repeated searches, are from calculations in our DFT code, another code. The quickest 26 of 28 steps that were searched afresh in both codes had the same sort of outcome, though in one a search found only a part of the path. Their r²SCAN+rVV10 barriers and other energies differed by a mean 0.018 eV (under 2%), and by at most 0.05 eV but for two reaction energies (0.13 and 0.28 eV), whose searches probably found different products. The other 2 weren't compared. RPBE has no dispersion term, so can put a state that dispersion binds, as it does a large adsorbed molecule, far too high. The methods' agreement is therefore also counted without it. A value “on a cluster” is a hybrid's on the slab, corrected to the named method on a cluster that is cut from it, and so isn't independent of that hybrid's."], "members": [{"member": "Si(111), with one CH₃ on each top Si atom; site 1; (*Si)₃Si(CH₃); bond to CH₃", "note": "Its own record lists a doubt.", "r²SCAN+rVV10": -0.54, "CCSD(T) on a cluster": -0.41, "HSE06-D3(BJ)": -0.47, "rev-vdW-DF2": -0.47, "RPBE": -0.18, "ωB97M-V on a cluster": -0.44}, {"member": "amorphous SiO₂ with 4.1 Si–CH₃ per nm²; site 1; (*O)₃Si(CH₃); bond to CH₃", "note": "Its own record lists a doubt. Its layer is crowded, and the value includes that strain or its relief.", "r²SCAN+rVV10": -0.94, "CCSD(T) on a cluster": -0.77, "HSE06-D3(BJ)": -0.85, "rev-vdW-DF2": -0.88, "RPBE": -0.45, "ωB97M-V on a cluster": -0.83}, {"member": "amorphous SiO₂ with 4.1 Si–CH₃ per nm²; site 3; (*O)₃Si(CH₃); bond to CH₃", "note": "Its own record lists a doubt. Its layer is crowded, and the value includes that strain or its relief.", "r²SCAN+rVV10": -0.99, "CCSD(T) on a cluster": -0.8, "HSE06-D3(BJ)": -0.89, "rev-vdW-DF2": -0.92, "RPBE": -0.41, "ωB97M-V on a cluster": -0.85}, {"member": "α-cristobalite SiO₂(101) with 4.9 Si–CH₃ per nm²; site 1; (*O)₃Si(CH₃); bond to CH₃", "r²SCAN+rVV10": -0.97, "CCSD(T) on a cluster": -0.76, "HSE06-D3(BJ)": -0.86, "rev-vdW-DF2": -0.9, "RPBE": -0.41, "ωB97M-V on a cluster": -0.82}], "agreement": {"margin": 0.03, "all methods but CCSD(T) on a cluster and RPBE and ωB97M-V on a cluster": {"on_each_member's_sign": {"agree": 4, "disagree": 0}, "on_each_pair's_order": {"agree": 4, "disagree": 0, "too_close_to_tell": 2}}, "all methods": {"on_each_member's_sign": {"agree": 4, "disagree": 0}, "on_each_pair's_order": {"agree": 3, "disagree": 1, "too_close_to_tell": 2}}, "HSE06-D3(BJ) against r²SCAN+rVV10": {"on_each_member's_sign": {"agree": 4, "disagree": 0}, "on_each_pair's_order": {"agree": 4, "disagree": 0, "too_close_to_tell": 2}, "mean_difference": 0.0925, "mean_absolute_difference_as_percent_of_the_mean_size": 10.8, "mean_absolute_difference_in_changes_between_members_as_percent_of_their_mean_size": 9.4}, "rev-vdW-DF2 against r²SCAN+rVV10": {"on_each_member's_sign": {"agree": 4, "disagree": 0}, "on_each_pair's_order": {"agree": 4, "disagree": 0, "too_close_to_tell": 2}, "mean_difference": 0.0675, "mean_absolute_difference_as_percent_of_the_mean_size": 7.8, "mean_absolute_difference_in_changes_between_members_as_percent_of_their_mean_size": 2.2}, "CCSD(T) on a cluster against r²SCAN+rVV10": {"on_each_member's_sign": {"agree": 4, "disagree": 0}, "on_each_pair's_order": {"agree": 3, "disagree": 0, "too_close_to_tell": 3}, "mean_difference": 0.175, "mean_absolute_difference_as_percent_of_the_mean_size": 20.3, "mean_absolute_difference_in_changes_between_members_as_percent_of_their_mean_size": 18.8}, "RPBE against r²SCAN+rVV10": {"on_each_member's_sign": {"agree": 4, "disagree": 0}, "on_each_pair's_order": {"agree": 3, "disagree": 1, "too_close_to_tell": 2}, "mean_difference": 0.498, "mean_absolute_difference_as_percent_of_the_mean_size": 57.8, "mean_absolute_difference_in_changes_between_members_as_percent_of_their_mean_size": 52.9}, "ωB97M-V on a cluster against r²SCAN+rVV10": {"on_each_member's_sign": {"agree": 4, "disagree": 0}, "on_each_pair's_order": {"agree": 3, "disagree": 0, "too_close_to_tell": 3}, "mean_difference": 0.125, "mean_absolute_difference_as_percent_of_the_mean_size": 14.5, "mean_absolute_difference_in_changes_between_members_as_percent_of_their_mean_size": 13.0}}}, {"quantity": "the reaction energy, in eV", "methods_and_checks": ["Plane-wave PAW DFT on slabs in VASP 6.6.1, with no zero-point terms. A learned potential proposed the structures, r²SCAN+rVV10 converged them, and any other method is a single point on those. Where 17 saddles from the same search were set against experiments, mostly for small molecules on silicon and metals, r²SCAN+rVV10's energy from the gas was off by 0.38 eV on average (70% of their mean size), and too low in 16. Against seven measured activation energies of eliminations from silanes, halodisilanes and germanes in the gas, r²SCAN+rVV10 with zero-point terms was off by 0.18 eV on average (8%), and missed our mark on the changes between like reactions (0.28 eV off, or about 100% of their mean size). On those molecules ωB97M-V (7%) and CCSD(T) (5%) met our marks. The highest step of one atom's removal didn't predict the measured activation energies of eight whole etches of Si and SiO₂, and missed our mark. Three of those, all by halogens or their atoms, had a stage for which no path to a stable product was found, and the other five were off by 0.8 eV on average (about 80%). These checks, and any counts of repeated searches, are from calculations in our DFT code, another code. The quickest 26 of 28 steps that were searched afresh in both codes had the same sort of outcome, though in one a search found only a part of the path. Their r²SCAN+rVV10 barriers and other energies differed by a mean 0.018 eV (under 2%), and by at most 0.05 eV but for two reaction energies (0.13 and 0.28 eV), whose searches probably found different products. The other 2 weren't compared. RPBE has no dispersion term, so can put a state that dispersion binds, as it does a large adsorbed molecule, far too high. The methods' agreement is therefore also counted without it. A value “on a cluster” is a hybrid's on the slab, corrected to the named method on a cluster that is cut from it, and so isn't independent of that hybrid's."], "members": [{"member": "Si(111), with one CH₃ on each top Si atom; site 1; (*Si)₃Si(CH₃); bond to CH₃", "note": "Its own record lists a doubt.", "r²SCAN+rVV10": -1.43, "CCSD(T) on a cluster": -1.34, "HSE06-D3(BJ)": -1.26, "rev-vdW-DF2": -1.35, "RPBE": -1.65, "ωB97M-V on a cluster": -1.37}, {"member": "amorphous SiO₂ with 4.1 Si–CH₃ per nm²; site 1; (*O)₃Si(CH₃); bond to CH₃", "note": "Its own record lists a doubt. Its layer is crowded, and the value includes that strain or its relief.", "r²SCAN+rVV10": -1.71, "CCSD(T) on a cluster": -1.66, "HSE06-D3(BJ)": -1.55, "rev-vdW-DF2": -1.55, "RPBE": -1.66, "ωB97M-V on a cluster": -1.62}, {"member": "amorphous SiO₂ with 4.1 Si–CH₃ per nm²; site 3; (*O)₃Si(CH₃); bond to CH₃", "note": "Its own record lists a doubt. Its layer is crowded, and the value includes that strain or its relief.", "r²SCAN+rVV10": -1.71, "CCSD(T) on a cluster": -1.67, "HSE06-D3(BJ)": -1.55, "rev-vdW-DF2": -1.55, "RPBE": -1.69, "ωB97M-V on a cluster": -1.61}, {"member": "α-cristobalite SiO₂(101) with 4.9 Si–CH₃ per nm²; site 1; (*O)₃Si(CH₃); bond to CH₃", "r²SCAN+rVV10": -1.66, "CCSD(T) on a cluster": -1.62, "HSE06-D3(BJ)": -1.5, "rev-vdW-DF2": -1.52, "RPBE": -1.65, "ωB97M-V on a cluster": -1.57}], "agreement": {"margin": 0.03, "all methods but CCSD(T) on a cluster and RPBE and ωB97M-V on a cluster": {"on_each_member's_sign": {"agree": 4, "disagree": 0}, "on_each_pair's_order": {"agree": 3, "disagree": 0, "too_close_to_tell": 3}}, "all methods": {"on_each_member's_sign": {"agree": 4, "disagree": 0}, "on_each_pair's_order": {"agree": 1, "disagree": 0, "too_close_to_tell": 5}}, "HSE06-D3(BJ) against r²SCAN+rVV10": {"on_each_member's_sign": {"agree": 4, "disagree": 0}, "on_each_pair's_order": {"agree": 5, "disagree": 0, "too_close_to_tell": 1}, "mean_difference": 0.162, "mean_absolute_difference_as_percent_of_the_mean_size": 10.0, "mean_absolute_difference_in_changes_between_members_as_percent_of_their_mean_size": 3.4}, "rev-vdW-DF2 against r²SCAN+rVV10": {"on_each_member's_sign": {"agree": 4, "disagree": 0}, "on_each_pair's_order": {"agree": 3, "disagree": 0, "too_close_to_tell": 3}, "mean_difference": 0.135, "mean_absolute_difference_as_percent_of_the_mean_size": 8.3, "mean_absolute_difference_in_changes_between_members_as_percent_of_their_mean_size": 29.2}, "CCSD(T) on a cluster against r²SCAN+rVV10": {"on_each_member's_sign": {"agree": 4, "disagree": 0}, "on_each_pair's_order": {"agree": 5, "disagree": 0, "too_close_to_tell": 1}, "mean_difference": 0.055, "mean_absolute_difference_as_percent_of_the_mean_size": 3.4, "mean_absolute_difference_in_changes_between_members_as_percent_of_their_mean_size": 18.0}, "RPBE against r²SCAN+rVV10": {"on_each_member's_sign": {"agree": 4, "disagree": 0}, "on_each_pair's_order": {"agree": 2, "disagree": 0, "too_close_to_tell": 4}, "mean_difference": -0.035, "mean_absolute_difference_as_percent_of_the_mean_size": 4.6, "mean_absolute_difference_in_changes_between_members_as_percent_of_their_mean_size": 92.1}, "ωB97M-V on a cluster against r²SCAN+rVV10": {"on_each_member's_sign": {"agree": 4, "disagree": 0}, "on_each_pair's_order": {"agree": 5, "disagree": 0, "too_close_to_tell": 1}, "mean_difference": 0.085, "mean_absolute_difference_as_percent_of_the_mean_size": 5.2, "mean_absolute_difference_in_changes_between_members_as_percent_of_their_mean_size": 13.5}}}]}